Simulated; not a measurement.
{"formula": "CdSnAsP", "space_group": "I2_12_12_1", "property": "point defect", "of": {"defect": "interstitial H"}, "method": {"name": "HSE06 supercell at one k-point, with the atoms held where r²SCAN+rVV10 left them after a search in PBEsol, and corrected for its size", "program": "VASP 6.6.1, with our DFT code for the band gap and the permittivities, and pydefect 0.10.1 for the correction", "known_error": "Hydrogen's levels were 0.09 eV from measured ones on average in eight semiconductors."}, "notes": ["Charges from +1 to −1 were calculated, in a supercell of 48 atoms whose images lie 11.2 Å apart. There, at one mean-value k-point, away from Γ, VASP relaxed eleven defect structures with PBEsol, and then, with r²SCAN+rVV10, the best at each charge that the defect held. A relaxation stops, often at its first step in the second functional, once it is predicted to gain under 4 meV more in the first or 8 meV in the second, and that gain is counted. One that runs out of steps may have up to 50 meV left. The size correction (after Kumagai and Oba) uses a static permittivity of 13.5 to 14.3 by axis, from our DFT code's perturbation theory with r²SCAN. That functional gives this crystal a direct gap of only 0.42 eV, so the permittivity is a rough one, from a coarse k-mesh that avoids the points of high symmetry.", "Only its likeliest places were calculated, so a lower one may have been missed. Only the nearest neighbours are listed, so longer bonds may be left out.", "A shallow level's depth isn't the hybrid's own, since the model takes its mass and permittivity from the study in r²SCAN."], "caution": "Some of these results are doubtful; see the notes after them.", "values": {"host_band_gap_eV": 0.75, "stable_charges": [1, 0], "transition_levels": [{"charges": "+1/0", "above_valence_band_eV": 0.75, "below_conduction_band_eV": 0.0, "kind": "shallow donor"}]}, "structure": {"cell": {"a": 5.967, "b": 6.04, "c": 11.78}, "sites": [["Cd", "4c", 0, 0.25, 0.1157], ["Sn", "4c", 0, 0.25, 0.6237], ["As", "4a", 0.2479, 0, 0.25], ["P", "4b", 0.25, 0.5122, 0]], "relaxed_in": "r²SCAN+rVV10", "starting_structure": "a calculated one, made by putting other elements into a structure from the Materials Project or the Crystallography Open Database and relaxing it with the learned potential PET-OMat"}, "ground_state": {"method": "r²SCAN+rVV10", "program": "our DFT code", "energy_above_hull_meV_per_atom": 4, "magnetic_order": "none"}, "notes_on_the_results": {"notes": ["VASP then ran HSE06 on two of the defect's structures and on the perfect cell, with the atoms held. Those are the states that were stable in r²SCAN or might become so, and the hybrid hasn't tested any other charge. The valence-band top is the perfect cell's highest level, moved by r²SCAN's step from its k-point to the true top, and the gap of 0.7 eV is HSE06's by our DFT code. These values leave out spin–orbit coupling, which narrows the ground state's gap by 0.04 eV.", "As the Fermi level rises through the gap, the defect's charge goes from +1 to 0. (+1/0) is shallow: no deeper state of its electron was found, and a hydrogen-like model with a calculated band mass of 0.068 free-electron masses binds it by under 0.01 eV. No negative state was found to be stable in the gap.", "Counting from the valence-band top, the study from r²SCAN+rVV10's energies, in the same gap, has (+1/0) shallow, under 0.01 eV from the conduction-band bottom by a hydrogen-like model.", "At a charge of +1, it has 1 P at 1.43 Å.", "In HSE06 some of the charge is in a band at a charge of 0, so that state is left out.", "These further numbers aren't settled. A state at a charge of 0 isn't counted, since some of the charge is in a band. If it is counted, then by HSE06's own states, at +1 and 0, (+1/0) lies 0.92 eV inside the conduction band. The energy of so spread an electron depends on the cell. At its one k-point, the perfect crystal's lowest empty level lies 1.15 eV above the conduction-band bottom, and the electron gains up to 0.10 eV by exchange with itself.", "Another form of this crystal is 2 meV per atom lower, so this one may be unstable to a distortion that this supercell can't hold.", "The remaining notes are on the crystal's structure and ground state.", "In r²SCAN+rVV10, a gap as narrow as this crystal's is often half the real one, or less."]}, "run_times": {"this_property": ["Our DFT code, r²SCAN single point, 2 runs (8 atoms): 11 s (48 k-points) and 15 s (200 k-points) on 4 vCPUs (AMD EPYC).", "Our DFT code, r²SCAN single point with band energies (8 atoms, 135 k-points, bands at 115 k-points): 12 s on 16 vCPUs (AMD EPYC).", "Our DFT code, r²SCAN single point with band energies, 2 runs (8 atoms, bands at 4 k-points): 9 s (5×5×5 k-mesh) and 16 s (135 k-points) on 4 vCPUs (AMD EPYC).", "Our DFT code, HSE06 single point (8 atoms, 75 k-points): 52 s on 16 vCPUs (AMD EPYC).", "Our DFT code, r²SCAN DFPT permittivity and Born charges with their ground state (8 atoms, 48 k-points): 4.8 min on 4 vCPUs (AMD EPYC).", "Our DFT code, r²SCAN DFPT Γ-point phonons with their ground state (8 atoms, 48 k-points): 12 min on 16 vCPUs (AMD EPYC).", "pydefect, finite-size charge corrections, 12 runs: 2 to 3 s each on 4 vCPUs (AMD EPYC), summing to 25 s.", "Its runs, timed or not, include those on the perfect crystal, and the semilocal search for the defect's structures."]}}